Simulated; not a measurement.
{"formula": "Mg3Zr2", "space_group": "R-3m", "property": "optical response and colour of a metal", "method": {"name": "r²SCAN", "program": "dft", "known_error": "In our tests on 21 metals, its reflectance near 633 nm missed the measured one by 4 percentage points in the median, but by 19 to 28 in copper, TiN and AuAl₂, and in an earlier test by 38 in VN."}, "notes": ["The spectrum is that of independent particles, without local fields or spin–orbit coupling. The free electrons' damping isn't calculated, but taken as 0.1 eV. The transitions between bands are smeared by 0.1 eV, and their lifetimes, which would smooth peaks and dips, are left out.", "A reflectance is a flat surface's at normal incidence, and the colour is that of its mirror reflection in daylight. They and ε are means over polarisations. The film is free-standing and has that mean ε, and the sunlight is AM1.5G. The sphere is far smaller than the wavelength, and a value for a range is a mean over photon energy. The dip is the lowest clear local minimum from 390 to 750 nm, and its place is only rough.", "The lowest plasmon is taken as the first energy at which ε₁ rises through zero with an ε₂ under 2, or under 5 if that zero is sharp. The strongest peak of energy loss can lie far higher. Over 8 eV ε₁ often grazes zero, so the plasmon can be many eV wide, and another zero could have counted. Its energy hasn't been tested against measurement."], "values": {"unscreened_plasma_energy_of_free_electrons_eV": 3.62, "least_unscreened_plasma_energy_over_polarisations_eV": 3.02, "polarisation_of_plasmon_and_onset": "across c", "lowest_plasmon_eV": 12.75, "interband_onset_eV": null, "reflectance_percent": {"450 nm": 65, "550 nm": 72, "633 nm": 74, "650 nm": 74}, "permittivity_at_633_nm": {"ε1": -20, "ε2": 22}, "dip_in_reflectance": {"wavelength_nm": 460, "reflectance_percent": 64}, "interband_ε2": {"0.5 eV": 108, "0.75 eV": 97, "1 eV": 67, "1.25 eV": 52, "1.5 eV": 37, "2 eV": 21, "3 eV": 9.9, "5 eV": 3.2}, "plasmonic_quality_−ε1/ε2_at_633_nm": 0.87, "colour_CIELAB": {"L*": 88, "a*": 0, "b*": 5, "C*": 5}, "sunlight_absorbed_by_an_opaque_piece_percent": 27, "daylight_through_a_10_nm_film_percent": 22, "width_of_hyperbolic_range_eV": 0.0, "absorption_of_a_small_sphere_in_water_um2_per_um3": {"400 to 700 nm": 14, "700 to 1350 nm": 2.8}, "mean_interband_ε2_from_800_to_2500_nm": 71}, "structure": {"cell": {"a": 3.227, "c": 38.796}, "sites": [["Mg", "3a", 0, 0, 0], ["Mg", "6c", 0, 0, 0.4002], ["Zr", "6c", 0, 0, 0.1984]], "relaxed_in": "r²SCAN", "starting_structure": "a calculated one from the Alexandria database"}, "ground_state": {"method": "r²SCAN", "program": "dft", "energy_above_hull_meV_per_atom": 55, "magnetic_order": "none"}, "notes_on_the_results": {"notes": ["The free electrons' plasma energy is 3.62 eV (3.9 across c and 3.0 along c). The plasmon is given for light polarised across c, where the crystal conducts best. That polarisation's ε₁ first rises through zero at 0.41 eV, but with an ε₂ of 112 that is too damped to count as a plasmon. The lowest zero that is sharp, or has little loss, is the plasmon at 12.75 eV.", "Up to 8 eV, the mean ε₂ of the transitions between bands has a local peak of 109 at 0.6 eV. For light polarised across c, the ε₂ of the transitions between bands is already over 1 at 0.3 eV, the lowest energy that is looked at, so no onset is given. A clear window, in which it stays under 1 just above the plasmon, is looked for only where the plasmon lies under 5 eV.", "The absorption of a small sphere of it in water has no strong, clear peak between 0.5 and 5 eV, but rises to 161 μm² per μm³ by 5 eV. The sphere's plasmon needs ε₁ near −3.5 and a small ε₂.", "From 0.82 eV to 0.98 eV, ε₁ is negative for one polarisation and positive for another, and that is the widest of several such stretches. But to count as hyperbolic it has to be larger in size than ε₂ in both, and no such range is 0.05 eV wide. Within that stretch it comes nearest at 0.88 eV, where ε is −31 + 85i across c and 7.2 + 71i along c."]}, "run_times": {"this_property": ["r²SCAN single point with independent-particle optics (5 atoms, 675 k-points, 73 bands, k·p interpolation between the k-points): 53 s on 4 vCPUs (AMD EPYC)."]}}